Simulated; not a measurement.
{"series": "on Si(100)-(2×1), with one H on each dimer atom: SiH₂L₂ binds at Si–H and loses L as HL", "what_changes": "the ligand L", "about": "These values are gathered from the members' own records, and the series may have further members that aren't given here. A pair of members is compared in the methods that have both. The methods disagree on it if two put it in opposite orders, each by more than any stated margin, and it's otherwise too close to tell if one is within that margin. Signs are counted likewise. A percentage is null where the mean size is within the margin. Agreement between methods doesn't show that they're right.", "quantities": [{"quantity": "the largest rise on the whole way from the reactants to the products, any desorption included, in eV", "methods_and_checks": [{"for": ["I"], "about": "Plane-wave PAW DFT on slabs in the DFT code, with no zero-point terms. A learned potential proposed the structures, r²SCAN+rVV10 converged them, and any other method is a single point on those. This sort of step hasn't been checked against measurements. Where 17 of our saddles' energies from the gas were set against experiments, mostly for small molecules on silicon and metals, r²SCAN+rVV10 was off by 0.38 eV on average (70% of their mean size), and too low in 16. On the same structures the error was 0.30 eV (55%) in rev-vdW-DF2, 0.28 eV (51%) in RPBE. RPBE has no dispersion term, so can put a state that dispersion binds, as it does a large adsorbed molecule, far too high. The methods' agreement is therefore also counted without it. A value “on a cluster” is a hybrid's on the slab, corrected to the named method on a cluster that is cut from it, and so isn't independent of that hybrid's."}, {"for": ["NEt₂"], "about": "Plane-wave PAW DFT on slabs in the DFT code, with no zero-point terms. A learned potential proposed the structures, r²SCAN+rVV10 converged them, and any other method is a single point on those. This sort of step hasn't been checked against measurements. Where 17 of our saddles' energies from the gas were set against experiments, mostly for small molecules on silicon and metals, r²SCAN+rVV10 was off by 0.38 eV on average (70% of their mean size), and too low in 16. On the same structures the error was 0.30 eV (55%) in rev-vdW-DF2, 0.28 eV (51%) in RPBE. RPBE has no dispersion term, so can put a state that dispersion binds, as it does a large adsorbed molecule, far too high. The methods' agreement is therefore also counted without it."}], "members": [{"member": "I", "r²SCAN+rVV10": 1.55, "CCSD(T) on a cluster": 1.74, "HSE06-D3(BJ)": 1.45, "rev-vdW-DF2": 1.46, "RPBE": 2.24, "ωB97M-V": 1.69}, {"member": "NEt₂", "note": "Its own record lists a doubt. One of its bonds parts where no saddle was located, so its value may be too low. Its saddle is very loose, or another motion's.", "r²SCAN+rVV10": 0.96, "HSE06-D3(BJ)": 0.86, "rev-vdW-DF2": 0.93, "RPBE": 1.53, "ωB97M-V": 1.1}], "agreement": {"margin": 0.03, "all methods but CCSD(T) on a cluster and RPBE": {"on_each_member's_sign": {"agree": 2, "disagree": 0}, "on_each_pair's_order": {"agree": 1, "disagree": 0}}, "all methods": {"on_each_member's_sign": {"agree": 2, "disagree": 0}, "on_each_pair's_order": {"agree": 1, "disagree": 0}}, "HSE06-D3(BJ) against r²SCAN+rVV10": {"on_each_member's_sign": {"agree": 2, "disagree": 0}, "on_each_pair's_order": {"agree": 1, "disagree": 0}, "mean_difference": -0.1, "mean_absolute_difference_as_percent_of_the_mean_size": 8.0, "mean_absolute_difference_in_changes_between_members_as_percent_of_their_mean_size": 0.0}, "rev-vdW-DF2 against r²SCAN+rVV10": {"on_each_member's_sign": {"agree": 2, "disagree": 0}, "on_each_pair's_order": {"agree": 1, "disagree": 0}, "mean_difference": -0.06, "mean_absolute_difference_as_percent_of_the_mean_size": 4.8, "mean_absolute_difference_in_changes_between_members_as_percent_of_their_mean_size": 10.2}, "ωB97M-V against r²SCAN+rVV10": {"on_each_member's_sign": {"agree": 2, "disagree": 0}, "on_each_pair's_order": {"agree": 1, "disagree": 0}, "mean_difference": 0.14, "mean_absolute_difference_as_percent_of_the_mean_size": 11.2, "mean_absolute_difference_in_changes_between_members_as_percent_of_their_mean_size": 0.0}, "RPBE against r²SCAN+rVV10": {"on_each_member's_sign": {"agree": 2, "disagree": 0}, "on_each_pair's_order": {"agree": 1, "disagree": 0}, "mean_difference": 0.63, "mean_absolute_difference_as_percent_of_the_mean_size": 50.2, "mean_absolute_difference_in_changes_between_members_as_percent_of_their_mean_size": 20.3}}}, {"quantity": "the adsorption energy, in eV", "methods_and_checks": [{"for": ["I"], "about": "Plane-wave PAW DFT on slabs in the DFT code, with no zero-point terms. A learned potential proposed the structures, r²SCAN+rVV10 converged them, and any other method is a single point on those. This sort of step hasn't been checked against measurements. Where 17 of our saddles' energies from the gas were set against experiments, mostly for small molecules on silicon and metals, r²SCAN+rVV10 was off by 0.38 eV on average (70% of their mean size), and too low in 16. On the same structures the error was 0.30 eV (55%) in rev-vdW-DF2, 0.28 eV (51%) in RPBE. RPBE has no dispersion term, so can put a state that dispersion binds, as it does a large adsorbed molecule, far too high. The methods' agreement is therefore also counted without it. A value “on a cluster” is a hybrid's on the slab, corrected to the named method on a cluster that is cut from it, and so isn't independent of that hybrid's."}, {"for": ["NEt₂"], "about": "Plane-wave PAW DFT on slabs in the DFT code, with no zero-point terms. A learned potential proposed the structures, r²SCAN+rVV10 converged them, and any other method is a single point on those. This sort of step hasn't been checked against measurements. Where 17 of our saddles' energies from the gas were set against experiments, mostly for small molecules on silicon and metals, r²SCAN+rVV10 was off by 0.38 eV on average (70% of their mean size), and too low in 16. On the same structures the error was 0.30 eV (55%) in rev-vdW-DF2, 0.28 eV (51%) in RPBE. RPBE has no dispersion term, so can put a state that dispersion binds, as it does a large adsorbed molecule, far too high. The methods' agreement is therefore also counted without it."}], "members": [{"member": "I", "r²SCAN+rVV10": -0.37, "CCSD(T) on a cluster": -0.49, "HSE06-D3(BJ)": -0.62, "rev-vdW-DF2": -0.38, "RPBE": 0.32, "ωB97M-V": -0.5}, {"member": "NEt₂", "note": "Its own record lists a doubt.", "r²SCAN+rVV10": -0.6, "HSE06-D3(BJ)": -0.79, "rev-vdW-DF2": -0.62, "RPBE": 0.5, "ωB97M-V": -0.78}], "agreement": {"margin": 0.03, "all methods but CCSD(T) on a cluster and RPBE": {"on_each_member's_sign": {"agree": 2, "disagree": 0}, "on_each_pair's_order": {"agree": 1, "disagree": 0}}, "all methods": {"on_each_member's_sign": {"agree": 0, "disagree": 2}, "on_each_pair's_order": {"agree": 0, "disagree": 1}}, "HSE06-D3(BJ) against r²SCAN+rVV10": {"on_each_member's_sign": {"agree": 2, "disagree": 0}, "on_each_pair's_order": {"agree": 1, "disagree": 0}, "mean_difference": -0.22, "mean_absolute_difference_as_percent_of_the_mean_size": 45.4, "mean_absolute_difference_in_changes_between_members_as_percent_of_their_mean_size": 26.1}, "rev-vdW-DF2 against r²SCAN+rVV10": {"on_each_member's_sign": {"agree": 2, "disagree": 0}, "on_each_pair's_order": {"agree": 1, "disagree": 0}, "mean_difference": -0.015, "mean_absolute_difference_as_percent_of_the_mean_size": 3.1, "mean_absolute_difference_in_changes_between_members_as_percent_of_their_mean_size": 4.3}, "ωB97M-V against r²SCAN+rVV10": {"on_each_member's_sign": {"agree": 2, "disagree": 0}, "on_each_pair's_order": {"agree": 1, "disagree": 0}, "mean_difference": -0.155, "mean_absolute_difference_as_percent_of_the_mean_size": 32.0, "mean_absolute_difference_in_changes_between_members_as_percent_of_their_mean_size": 21.7}, "RPBE against r²SCAN+rVV10": {"on_each_member's_sign": {"agree": 0, "disagree": 2}, "on_each_pair's_order": {"agree": 0, "disagree": 1}, "mean_difference": 0.895, "mean_absolute_difference_as_percent_of_the_mean_size": 184.5, "mean_absolute_difference_in_changes_between_members_as_percent_of_their_mean_size": 178.3}}}, {"quantity": "the reaction energy, in eV", "methods_and_checks": [{"for": ["I"], "about": "Plane-wave PAW DFT on slabs in the DFT code, with no zero-point terms. A learned potential proposed the structures, r²SCAN+rVV10 converged them, and any other method is a single point on those. This sort of step hasn't been checked against measurements. Where 17 of our saddles' energies from the gas were set against experiments, mostly for small molecules on silicon and metals, r²SCAN+rVV10 was off by 0.38 eV on average (70% of their mean size), and too low in 16. On the same structures the error was 0.30 eV (55%) in rev-vdW-DF2, 0.28 eV (51%) in RPBE. RPBE has no dispersion term, so can put a state that dispersion binds, as it does a large adsorbed molecule, far too high. The methods' agreement is therefore also counted without it. A value “on a cluster” is a hybrid's on the slab, corrected to the named method on a cluster that is cut from it, and so isn't independent of that hybrid's."}, {"for": ["NEt₂"], "about": "Plane-wave PAW DFT on slabs in the DFT code, with no zero-point terms. A learned potential proposed the structures, r²SCAN+rVV10 converged them, and any other method is a single point on those. This sort of step hasn't been checked against measurements. Where 17 of our saddles' energies from the gas were set against experiments, mostly for small molecules on silicon and metals, r²SCAN+rVV10 was off by 0.38 eV on average (70% of their mean size), and too low in 16. On the same structures the error was 0.30 eV (55%) in rev-vdW-DF2, 0.28 eV (51%) in RPBE. RPBE has no dispersion term, so can put a state that dispersion binds, as it does a large adsorbed molecule, far too high. The methods' agreement is therefore also counted without it."}], "members": [{"member": "I", "r²SCAN+rVV10": 0.43, "CCSD(T) on a cluster": 0.32, "HSE06-D3(BJ)": 0.18, "rev-vdW-DF2": 0.35, "RPBE": 0.79, "ωB97M-V": 0.37}, {"member": "NEt₂", "note": "Its own record lists a doubt.", "r²SCAN+rVV10": 0.07, "HSE06-D3(BJ)": -0.16, "rev-vdW-DF2": 0.01, "RPBE": 0.29, "ωB97M-V": 0.09}], "agreement": {"margin": 0.03, "all methods but CCSD(T) on a cluster and RPBE": {"on_each_member's_sign": {"agree": 1, "disagree": 1}, "on_each_pair's_order": {"agree": 1, "disagree": 0}}, "all methods": {"on_each_member's_sign": {"agree": 1, "disagree": 1}, "on_each_pair's_order": {"agree": 1, "disagree": 0}}, "HSE06-D3(BJ) against r²SCAN+rVV10": {"on_each_member's_sign": {"agree": 1, "disagree": 1}, "on_each_pair's_order": {"agree": 1, "disagree": 0}, "mean_difference": -0.24, "mean_absolute_difference_as_percent_of_the_mean_size": 96.0, "mean_absolute_difference_in_changes_between_members_as_percent_of_their_mean_size": 5.6}, "rev-vdW-DF2 against r²SCAN+rVV10": {"on_each_member's_sign": {"agree": 1, "disagree": 0, "too_close_to_tell": 1}, "on_each_pair's_order": {"agree": 1, "disagree": 0}, "mean_difference": -0.07, "mean_absolute_difference_as_percent_of_the_mean_size": 28.0, "mean_absolute_difference_in_changes_between_members_as_percent_of_their_mean_size": 5.6}, "ωB97M-V against r²SCAN+rVV10": {"on_each_member's_sign": {"agree": 2, "disagree": 0}, "on_each_pair's_order": {"agree": 1, "disagree": 0}, "mean_difference": -0.02, "mean_absolute_difference_as_percent_of_the_mean_size": 16.0, "mean_absolute_difference_in_changes_between_members_as_percent_of_their_mean_size": 22.2}, "RPBE against r²SCAN+rVV10": {"on_each_member's_sign": {"agree": 2, "disagree": 0}, "on_each_pair's_order": {"agree": 1, "disagree": 0}, "mean_difference": 0.29, "mean_absolute_difference_as_percent_of_the_mean_size": 116.0, "mean_absolute_difference_in_changes_between_members_as_percent_of_their_mean_size": 38.9}}}]}